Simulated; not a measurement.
{"molecule": "LaCl2(NEtMe)", "what": "The cross section and rate for the ionisation of dichloro(ethylmethylamido)lanthanum by electrons, with its polarisability, in the gas", "formula": "C3H8Cl2LaN", "ligands": {"NEtMe": "ethylmethylamido"}, "about": "Each species is calculated as one molecule in vacuum, in its lowest form found. Molecules are chosen to fill series, and some have never been made.", "series": ["The ions of MCl2(NEtMe), in the gas", "The ions of LaCl2X, in the gas"], "method": {"structure": "The lowest form found of the neutral, a singlet, from starts that the learned potential OrbMol-v2 proposed. It was relaxed in ωB97X-D3(BJ), in PySCF.", "cross_section": "The binary-encounter-Bethe (BEB) model of Kim and Rudd (Phys. Rev. A 50, 3954), a formula with no fitted constant, on the binding and kinetic energies of Hartree–Fock orbitals from PySCF 2.15.1. Those are in def2-TZVP. The level with the largest share (100%) of the orbital that ωB97X-D3(BJ)'s ion lacks is moved to ωB97M-V's vertical ionisation energy, as is any that lies above that, and the others keep Hartree–Fock's energies, which are often too deep. The rates depend strongly on those levels, so they're rougher than the peak. It's the total over all the ions that a collision gives, but leaves out excitation followed by autoionisation. Orbitals of like energies are listed together. Atoms beyond Ne have that basis uncontracted, and SBKJC core potentials, after Huo and Kim (Chem. Phys. Lett. 319, 576). Ionisation from those cores is left out.", "on_G₀W₀'s_levels": "The same sum, on ωB97X-D3(BJ)'s orbitals in that basis, with their binding energies from PySCF's G₀W₀ (density-fitted, by analytic continuation), and with no level moved. Each estimates a band of the photoelectron spectrum, without spin–orbit coupling, though beyond about 20 eV a real band often breaks up into satellites. Levels that DFT puts deeper than 40 eV only keep DFT's energies, and are marked so. A level's make-up is Löwdin's, in the free atoms' orbitals.", "dipole_and_polarisability": "ωB97M-V without its VV10 term, in PySCF, with all electrons in x2c-TZVPPall and diffuse functions. The polarisability is the electronic part alone, from the dipole in small static fields."}, "checks_against_measurements": ["On 1 measured peak cross section of a transition metal's compound, BEB on Hartree–Fock's levels is off by 0.30 Å² (2.0%), but that is too few to judge. BEB on G₀W₀'s levels is off by 9.7%.", "The rates, and the cross sections away from the peak, aren't checked.", "On 23 measured first photoelectron bands of transition metals' compounds (mostly closed shells), G₀W₀ is off by a mean of 0.25 eV (2.6%) and at most 0.7 eV, which passes the limit of 5% that was set beforehand. Their deeper levels aren't checked.", "On 16 measured polarisabilities (of hydrides, halides, three metallocenes and OsO4), ωB97M-V is off by a mean of 0.31 Å³ (3.6%), which passes the limit of 6% that was set beforehand, as do its trends. It had no case like this one, so this counts as unchecked."], "vertical_ionisation_energy_eV": {"ωB97M-V": 8.27, "PBE0-D3(BJ)": 8.14, "r²SCAN-D4": 8.07, "B2GP-PLYP-D3(BJ)": 8.32, "CCSD(T)": 8.42}, "Hartree–Fock_orbitals_[binding_eV,kinetic_eV,electrons]": [[9.4, 37.5, 2, "moved to the ionisation energy"], [11.2, 32.4, 2], [11.6, 22.6, 4], [11.8, 21.2, 2], [12.1, 24.2, 2], [12.3, 31.3, 2], [12.5, 24.1, 2], [13.7, 37.5, 2], [13.8, 28.5, 2], [14.7, 29.7, 2], [15.8, 26.2, 2], [16.5, 29.1, 2], [17.1, 31.3, 2], [17.5, 24.4, 2], [21.6, 37.4, 2], [24.3, 37.7, 2], [26.4, 21.7, 2], [27.2, 22.5, 2], [27.7, 32.8, 2], [28.9, 23.4, 4], [30.0, 17.8, 2], [32.7, 42.4, 2], [49.3, 17.0, 2], [306.1, 436.0, 6], [422.5, 601.9, 2]], "BEB_cross_section_Å²": {"10 eV": 0.33, "12 eV": 0.874, "15 eV": 3.53, "20 eV": 8.37, "30 eV": 14.9, "50 eV": 20.5, "70 eV": 21.6, "100 eV": 20.8, "200 eV": 16.3, "500 eV": 9.46, "1000 eV": 5.7}, "its_peak": {"eV": 72, "Å²": 21.6}, "BEB_rate_coefficient_for_Maxwellian_electrons_m³_per_s": {"kT = 2 eV": {"value": 6.4e-16, "with_the_methods'_highest_and_lowest_ionisation_energies": [6.1e-16, 6.9e-16]}, "kT = 3 eV": {"value": 4.9e-15, "with_the_methods'_highest_and_lowest_ionisation_energies": [4.7e-15, 5e-15]}, "kT = 5 eV": {"value": 3e-14, "with_the_methods'_highest_and_lowest_ionisation_energies": [3e-14, 3.1e-14]}, "kT = 10 eV": {"value": 1.5e-13, "with_the_methods'_highest_and_lowest_ionisation_energies": [1.5e-13, 1.5e-13]}}, "on_G₀W₀'s_levels": {"G₀W₀_levels_[binding_eV,kinetic_eV,electrons,make-up]": [[8.6, 38.1, 2, "65% N 2p"], [10.4, 34.3, 2, "55% Cl 3p, 24% N 2p"], [10.9, 22.9, 4, "96% Cl 3p"], [11.1, 21.4, 2, "89% Cl 3p"], [11.2, 24.4, 2, "84% Cl 3p"], [11.3, 31.3, 2, "41% Cl 3p, 22% N 2p"], [11.6, 23.7, 2, "86% Cl 3p"], [12.8, 38.2, 2, "62% C 2p"], [13.0, 29.2, 2, "52% C 2p, 45% H 1s"], [13.8, 30.2, 2, "53% C 2p, 35% H 1s"], [14.8, 26.7, 2, "58% C 2p, 33% H 1s"], [15.3, 29.5, 2, "57% C 2p, 23% H 1s"], [15.9, 32.2, 2, "53% C 2p, 22% N 2p"], [16.2, 24.8, 2, "59% C 2p, 25% H 1s"], [19.4, 38.4, 2, "30% H 1s, 30% C 2p"], [21.6, 38.9, 2, "39% C 2s, 33% H 1s"], [22.9, 19.0, 4, "74% Cl 3s"], [24.2, 35.3, 2, "46% C 2s, 23% H 1s"], [25.8, 29.5, 2, "55% La 5p"], [26.4, 24.4, 2, "99% La 5p"], [26.7, 20.2, 2, "77% La 5p"], [27.9, 38.6, 2, "33% N 2s, 26% La 5p"], [44.5, 17.2, 2, "97% La 5s", "DFT's"], [280.2, 435.5, 6, "99% C 1s", "DFT's"], [391.5, 601.4, 2, "100% N 1s", "DFT's"]], "BEB_cross_section_Å²": {"10 eV": 0.252, "12 eV": 1.39, "15 eV": 4.67, "20 eV": 10.2, "30 eV": 17.5, "50 eV": 23.4, "70 eV": 24.3, "100 eV": 23.3, "200 eV": 18.0, "500 eV": 10.4, "1000 eV": 6.23}, "its_peak": {"eV": 69, "Å²": 24.3}, "BEB_rate_coefficient_for_Maxwellian_electrons_m³_per_s": {"kT = 2 eV": 7.9e-16, "kT = 3 eV": 6.1e-15, "kT = 5 eV": 3.7e-14, "kT = 10 eV": 1.8e-13}, "agreement": "Its first level, at 8.55 eV, is 3% above ωB97M-V's vertical ionisation energy. Its peak is 13% above that on Hartree–Fock's levels, and its rate at kT = 3 eV is 26% above theirs."}, "in_ωB97M-V": {"dipole_moment_D": 3.96, "mean_polarisability_Å³": 18.1}, "atoms_in_ωB97X-D3(BJ)_Å": "La 0.000 0.000 0.000; Cl 2.074 -1.607 -0.192; Cl -0.314 2.126 -1.516; C -3.157 1.110 0.852; C -2.930 -0.160 1.664; N -1.617 -0.705 1.393; C -1.320 -1.920 2.130; H -3.085 0.915 -0.232; H -4.152 1.540 1.039; H -2.413 1.887 1.103; H -3.720 -0.901 1.421; H -3.046 0.065 2.745; H -2.026 -2.741 1.898; H -0.305 -2.287 1.876; H -1.343 -1.765 3.227", "run_times": ["ωB97X-D3(BJ) relaxations of a neutral species, with its vibrations, and its single points in four functionals and with spin–orbit coupling, and its ions at that structure, its Hartree–Fock orbitals and its dipole in small fields, in PySCF (15 atoms): 871 s on 8 vCPUs (Intel Xeon).", "ωB97X-D3(BJ) single points of a neutral and its cation, with the neutral's Hartree–Fock orbitals and G0W0 levels, in PySCF (15 atoms): 213 s on 8 vCPUs (AMD EPYC)."]}